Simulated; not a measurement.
{"formula": "NiTiWO6", "space_group": "P-31c", "property": "altermagnetism and spin splitting", "method": {"name": "r²SCAN+U (U = 2.4 eV on Ni, 1.4 eV on Ti and 3 eV on W)", "program": "dft", "known_error": "Its classing of a given order agreed with a second analysis for all 137 antiferromagnets in our tests, and r²SCAN overstated the largest splitting by 40% in the one metal that we set against photoemission (Yang et al., arXiv:2405.12575)."}, "notes": ["These values belong to the calculated collinear order, which may well not be the real one, and another order would have others.", "In the calculated order, spins are opposed in all of the Ni–Ni pairs at 4.41 Å and in none at 5.04 Å. The real crystal's pattern can be another.", "The remaining notes are on the crystal's structure and ground state.", "In our tests on oxides of divalent Mn or Ni, the gap in r²SCAN with a U was mostly too narrow, by up to 1.8 eV.", "r²SCAN+U can choose the wrong magnetic order, or give one to a crystal that really has none."], "structure": {"cell": {"a": 5.035, "c": 8.81}, "sites": [["Ni", "2b", 0, 0, 0], ["Ti", "2c", "1/3", "2/3", 0.25], ["W", "2d", "2/3", "1/3", 0.25], ["O", "12i", 0.0061, 0.3534, 0.6326]], "relaxed_in": "r²SCAN+U (U = 2.4 eV on Ni, 1.4 eV on Ti and 3 eV on W)", "starting_structure": "a calculated one from the Alexandria database"}, "values": {"is_altermagnet": true, "largest_spin_moment_within_a_sphere_μB": 1.74, "wave_type": "g", "mean_splitting_in_the_top_1_eV_of_filled_states_eV": 0.014, "mean_splitting_in_the_bottom_1_eV_of_empty_states_eV": 0.011, "largest_splitting_in_those_filled_states_eV": 0.117, "is_clearly_below_other_sorts_of_order": null, "best_other_order_less_best_altermagnet_meV_per_magnetic_atom": 1.1}, "ground_state": {"method": "r²SCAN+U", "program": "dft", "energy_above_hull_meV_per_atom": 91, "magnetic_order": "antiferromagnetic"}, "notes_on_the_results": {"notes": ["It is an altermagnet, of g-wave type. No translation or inversion takes one spin's atoms to the other's, but a twofold rotation does. So the two spins' bands are split, with a sign that changes across four surfaces through Γ. Of the orders that were searched, the best that isn't an altermagnet lies 1.1 meV per Ni higher. That compares the best order of each sort on the structure and k-points of the search's rougher runs, and so leaves out what each gains by relaxing. An order that alternates from cell to cell is no altermagnet. For each of the 3 distinct ways to double the cell, the one that is most like this order was also run, with no atom moved from this order's own relaxed structure. The lowest of those, which alternates across the (101) planes, lies 2 meV per Ni higher. The energy that is given for the best other order counts the lowest of the doubled cells too.", "The splittings leave out spin–orbit coupling, and are between each band and the same band of the other spin at its k-point. A mean splitting is over a mesh of 1,009 k-points that is skewed to keep off the planes where symmetry allows no splitting. The largest splitting found in the top 1 eV of the filled states is 0.12 eV, between −1.10 and −0.98 eV from the valence top, at a point near k = (0.26, −0.05, 0.37). Bands are paired in order of energy, which understates a splitting where they cross. Here k is in the reciprocal axes of the conventional cell."]}, "run_times": {"this_property": ["r²SCAN+U single point with band energies, 2 runs (18 atoms, 320 k-points, bands at 252 k-points, spin-polarised): 32 to 35 s each on 16 vCPUs (AMD EPYC).", "r²SCAN+U single point, 4 runs (spin-polarised): from 10 s (18 atoms, 144 k-points) to 49 s (36 atoms, 72 k-points) on 16 vCPUs (AMD EPYC), summing to 1.8 min.", "Together these used 46 vCPU-minutes."]}}